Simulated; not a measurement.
{"formula": "Al8SiO14", "space_group": "Pmc2_1", "property": "effective masses", "method": {"name": "r²SCAN without spin–orbit coupling or phonons, as the bare bands' conductivity masses, averaged over each edge's carriers at 300 K", "program": "The DFT code and BoltzTraP2 26.3.1", "known_error": "We have no test on bands as narrow as its holes', whose masses depend strongly on the functional, and whose real carriers often hop as small polarons, while in our tests the electrons' masses of 12 semiconductors were 8% off HSE06's."}, "notes": ["A carrier's mass is the harmonic mean over directions.", "The distance to the next band is the least at one k-point, among the states within 0.1 eV of the edge.", "Values are capped at 50 mₑ. A heavier mass is only rough, and the interpolation's noise can make it far too light.", "The remaining notes are on the crystal's structure and ground state.", "The gap in r²SCAN is typically 20 to 30% too narrow, by our tests."], "values": {"electron_mass_mₑ": 0.61, "electron_masses_by_direction_mₑ": {"along a": 0.4, "along b": 0.6, "along c": 1.4}, "electron_density_of_states_mass_mₑ": 0.65, "effective_density_of_conduction_states_at_300_K_per_cm3": 1.3e+19, "conduction_bottom_at": "Γ", "distance_to_the_next_conduction_band_eV": 0.0, "hole_mass_mₑ": 11, "hole_masses_by_direction_mₑ": {"along b": 6.8, "along a": 8.4, "along c": "over 50"}, "hole_density_of_states_mass_mₑ": 11, "effective_density_of_valence_states_at_300_K_per_cm3": 8.9e+20, "valence_top_at": "Γ", "distance_to_the_next_valence_band_eV": 0.0}, "structure": {"cell": {"a": 2.938, "b": 7.688, "c": 22.99}, "sites": [["Al", "2a", 0, -0.003, 0], ["Al", "2a", 0, 0.0632, 0.1306], ["Al", "2a", 0, 0.1047, 0.7964], ["Al", "2a", 0, 0.4414, 0.6987], ["Al", "2a", 0, 0.4845, 0.825], ["Al", "2b", 0.5, 0.2684, 0.5858], ["Al", "2b", 0.5, 0.2302, 0.2442], ["Al", "2b", 0.5, 0.2459, 0.9108], ["Si", "2a", 0, 0.3737, 0.0292], ["O", "2a", 0, 0.1611, 0.8708], ["O", "2a", 0, 0.1587, 0.1964], ["O", "2a", 0, 0.2028, 0.5352], ["O", "2a", 0, 0.1802, 0.0597], ["O", "2a", 0, 0.3202, 0.7657], ["O", "2a", 0, 0.3447, 0.6295], ["O", "2a", 0, 0.3165, 0.2896], ["O", "2a", 0, 0.3426, 0.9605], ["O", "2b", 0.5, 0.0059, 0.2797], ["O", "2b", 0.5, 0.0523, 0.6199], ["O", "2b", 0.5, 0.0488, 0.964], ["O", "2b", 0.5, 0.4492, 0.8653], ["O", "2b", 0.5, 0.4409, 0.2008], ["O", "2b", 0.5, 0.4699, 0.0471]], "relaxed_in": "r²SCAN", "starting_structure": "a calculated one from the Materials Project"}, "ground_state": {"method": "r²SCAN", "program": "dft", "energy_above_hull_meV_per_atom": 104, "magnetic_order": "none"}, "notes_on_the_results": {"notes": ["Holes, whose edge lies at Γ: 6.83 mₑ along b, 8.45 along a and 11000 along c, with a harmonic mean of 11.3. Their density-of-states mass, with all bands and valleys, is 10.8 mₑ. Two bands meet at the edge."]}, "run_times": {"this_property": ["r²SCAN single point with band energies, 6 runs (46 atoms, 24 k-points): from 33 s (bands at 36 k-points) to 97 s (bands at 320 k-points) on 16 vCPUs (AMD EPYC), summing to 6.4 min.", "r²SCAN single point with band energies (46 atoms, 24 k-points, bands at 1 k-point): 37 s on 4 vCPUs (AMD EPYC).", "BoltzTraP2, band interpolation and Boltzmann transport (46 atoms, 5 bands, 330 irreducible k-points): 6 s on 4 vCPUs (AMD EPYC).", "Together these used 1.7 vCPU-hours."]}}